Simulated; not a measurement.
{"formula": "Ca2Mg15In2", "space_group": "R-3m", "property": "optical response and colour of a metal", "method": {"name": "r²SCAN", "program": "dft", "known_error": "In our tests on 21 metals, its reflectance near 633 nm missed the measured one by 4 percentage points in the median, but by 19 to 28 in copper, TiN and AuAl₂, and in an earlier test by 38 in VN."}, "notes": ["The spectrum is that of independent particles, without local fields or spin–orbit coupling. The free electrons' damping isn't calculated, but taken as 0.1 eV. The transitions between bands are smeared by 0.1 eV, and their lifetimes, which would smooth peaks and dips, are left out.", "A reflectance is a flat surface's at normal incidence, and the colour is that of its mirror reflection in daylight. They and ε are means over polarisations. The film is free-standing and has that mean ε, and the sunlight is AM1.5G. The sphere is far smaller than the wavelength, and a value for a range is a mean over photon energy.", "The lowest plasmon is taken as the first energy at which ε₁ rises through zero with an ε₂ under 2, or under 5 if that zero is sharp. The strongest peak of energy loss can lie far higher. Over 8 eV ε₁ often grazes zero, so the plasmon can be many eV wide, and another zero could have counted. Its energy hasn't been tested against measurement."], "values": {"unscreened_plasma_energy_of_free_electrons_eV": 3.57, "least_unscreened_plasma_energy_over_polarisations_eV": 3.38, "polarisation_of_plasmon_and_onset": "along c", "lowest_plasmon_eV": 10.67, "interband_onset_eV": null, "reflectance_percent": {"450 nm": 83, "550 nm": 83, "633 nm": 82, "650 nm": 82}, "permittivity_at_633_nm": {"ε1": -28, "ε2": 20}, "interband_ε2": {"0.5 eV": 134, "0.75 eV": 81, "1 eV": 65, "1.25 eV": 58, "1.5 eV": 44, "2 eV": 18, "3 eV": 4.9, "5 eV": 1.3}, "plasmonic_quality_−ε1/ε2_at_633_nm": 1.4, "colour_CIELAB": {"L*": 93, "a*": 0, "b*": 0, "C*": 0}, "sunlight_absorbed_by_an_opaque_piece_percent": 20, "daylight_through_a_10_nm_film_percent": 20, "width_of_hyperbolic_range_eV": 0.0, "absorption_of_a_small_sphere_in_water_um2_per_um3": {"400 to 700 nm": 8.4, "700 to 1350 nm": 2.3}, "mean_interband_ε2_from_800_to_2500_nm": 70}, "structure": {"cell": {"a": 10.313, "c": 15.286}, "sites": [["Ca", "6c", 0, 0, 0.3283], ["Mg", "9d", 0.5, 0, 0.5], ["Mg", "18f", 0.3036, 0, 0], ["Mg", "18h", 0.1649, 0.8351, 0.4885], ["In", "6c", 0, 0, 0.0998]], "relaxed_in": "r²SCAN", "starting_structure": "a calculated one from the Alexandria database"}, "ground_state": {"method": "r²SCAN", "program": "dft", "energy_above_hull_meV_per_atom": 57, "magnetic_order": "none"}, "notes_on_the_results": {"notes": ["The free electrons' plasma energy is 3.57 eV (3.4 across c and 3.9 along c). The plasmon is given for light polarised along c, where the crystal conducts best. With the transitions between bands, the lowest plasmon lies at 10.67 eV, where that polarisation's ε₁ rises through zero and ε₂, with the free electrons' part, is 0.07.", "For light polarised along c, the ε₂ of the transitions between bands is already over 1 at 0.3 eV, the lowest energy that is looked at, so no onset is given. A clear window, in which it stays under 1 just above the plasmon, is looked for only where the plasmon lies under 5 eV.", "The absorption of a small sphere of it in water has no strong, clear peak between 0.5 and 5 eV, but rises to 359 μm² per μm³ by 5 eV. The sphere's plasmon needs ε₁ near −3.5 and a small ε₂."]}, "run_times": {"this_property": ["r²SCAN single point with independent-particle optics (19 atoms, 175 k-points, 239 bands, k·p interpolation between the k-points): 62 s on 16 vCPUs (Intel Xeon)."]}}